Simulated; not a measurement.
{"formula": "Ag2HgGeS4", "space_group": "I-42m", "property": "point defect", "of": {"defect": "Sb on Ge's site"}, "method": {"name": "r²SCAN supercell at one k-point, searched from several starting structures in PBEsol, corrected for its size, and set against HSE06's band edges", "program": "VASP 6.6.1, with our DFT code for the band edges and the permittivity, and pydefect 0.10.1 for the correction"}, "notes": ["Only the nearest neighbours are listed, so longer bonds may be left out.", "The remaining notes are on the crystal's structure and ground state.", "r²SCAN puts Cu's and Ag's filled d levels too high, so such a compound's gap is typically 0.6 to 1.1 eV too narrow, and can close."], "caution": "Some of these results are doubtful; see the notes after them.", "values": {"host_band_gap_eV": 1.23, "stable_charges": [1, 0], "transition_levels": [{"charges": "+1/0", "above_valence_band_eV": 1.15, "below_conduction_band_eV": 0.08}], "formation_energy_with_fermi_level_at_valence_band_top_eV": {"+1": -0.21, "0": 0.93, "-1": 2.26}, "formation_energy_with_fermi_level_in_mid_gap_eV": 0.4, "growth_for_these_energies": {"favours_the_defect": "most", "chemical_potentials_from_elements_at_0_K_eV": {"Sb": -0.8, "Ge": -1.33}, "in_equilibrium_with": ["elemental S", "solid HgS from the Materials Project", "solid Ag₄HgGe₂S₇ from the Materials Project", "solid Ag₈GeS₆ from the Materials Project", "solid AgSbS₂ from the Materials Project"]}, "unpaired_electrons": {"+1": 0, "0": 1}}, "structure": {"cell": {"a": 5.627, "c": 11.701}, "sites": [["Ag", "4d", 0, 0.5, 0.25], ["Hg", "2a", 0, 0, 0], ["Ge", "2b", 0, 0, 0.5], ["S", "8i", 0.2232, 0.2232, 0.3837]], "relaxed_in": "r²SCAN", "starting_structure": "a calculated one from the Alexandria database"}, "ground_state": {"method": "r²SCAN", "program": "our DFT code", "energy_above_hull_meV_per_atom": 11, "magnetic_order": "none"}, "notes_on_the_results": {"notes": ["Charges from +1 to −1 were calculated, in a supercell of 48 atoms whose images lie 10.6 Å apart. There, at one mean-value k-point, away from Γ, VASP relaxed ten defect structures with PBEsol, and then, with r²SCAN, the best at each charge that the defect held. A relaxation stops, often at its first step in the second functional, once it is predicted to gain under 4 meV more in the first or 8 meV in the second, and that gain is counted. One that runs out of steps may have up to 50 meV left. The size correction (after Kumagai and Oba) uses a static permittivity of 10.2 to 15.4 by axis, from our DFT code's perturbation theory with r²SCAN. That functional gives this crystal a direct gap of only 0.55 eV, so the permittivity is a rough one, from a coarse k-mesh that avoids the points of high symmetry.", "Aligned by the mean electrostatic potential, HSE06's valence-band top lies 0.46 eV below r²SCAN's, and its conduction-band bottom 0.23 eV above r²SCAN's, whose gap is 0.54 eV with the supercell's settings. These values leave out spin–orbit coupling, which narrows the ground state's gap by 0.03 eV. Unless it is said below, a deep level stays put while those edges move, so its depth changes by that edge's shift.", "No negative state was found to be stable in the gap (though the crossing (0/−1) lies only 0.10 eV inside the conduction band).", "At a charge of +1, it has 4 S at 2.38 Å, where Ge had 4 S at 2.24 Å. At a charge of 0, with one unpaired electron and 80% of the atoms' spin on four S and one Sb, it has 4 S at 2.51 Å, where Ge had 4 S at 2.24 Å.", "These energies put the crystal 2 meV per atom above its competing phases of other formulas, which is within the functional's error, so it is taken as level with them, which narrows the chemical potentials' range or fixes them.", "Not every starting structure settled in the search for a distortion that traps an electron at a charge of +1, so a lower state at a charge of 0 may have been missed.", "With the Fermi level less than 0.21 eV above the valence-band top its energy is below zero, so it would form until it had pushed the Fermi level back.", "The remaining notes are on the crystal's structure and ground state.", "The crystal lies 11 meV per atom above another structure of this formula, one from the Materials Project in space group Pc."], "on_the_method": {"known_error": "Twenty donors' levels were 0.15 eV from measured ones on average, but the seven deeper than 0.1 eV were 0.4 off and the worst 1.4; formation energies were 0.5 eV off for Schottky and Frenkel pairs, nearly all in halides, and a like calculation of neutral oxygen vacancies was 0.8 eV off."}}, "run_times": {"this_property": ["Our DFT code, HSE06 single point with band energies (8 atoms, 75 k-points, bands at 3 k-points): 53 s on 16 vCPUs (AMD EPYC).", "Our DFT code, r²SCAN single point with band energies (8 atoms, 5×5×5 k-mesh, bands at 4 k-points): 11 s on 4 vCPUs (AMD EPYC).", "Our DFT code, r²SCAN DFPT permittivity and Born charges with their ground state (8 atoms, 75 k-points): 4.5 min on 4 vCPUs (AMD EPYC).", "Our DFT code, r²SCAN DFPT Γ-point phonons with their ground state (8 atoms, 75 k-points): 8.2 min on 16 vCPUs (AMD EPYC).", "pydefect, finite-size charge corrections, 9 runs: 2 s each on 4 vCPUs (AMD EPYC), summing to 18 s.", "Its runs, timed or not, include those on the perfect crystal, and any on an element, but not those behind its hull of competing phases."]}}